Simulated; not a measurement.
{"material": "amorphous SiO₂/largely crystalline HfO₂ with an oxide layer of 75% P and 25% Li", "family": "dipole layers between amorphous silica and largely crystalline hafnia", "design": {"dopant": "Li", "codopant": "P", "share": 75}, "added_cations_1e14_per_cm2": {"Li": 1.81, "P": 5.44}, "method": "Learned potentials made this structure. NEP89 quenched the two films, and PET-MAD relaxed them, and then, with every mass set to 25 u, melted the middle of the stack at 5000 K, held it at 3200 K for 4.5 ps, cooled it to 1400 K in 9 ps and then to 100 K, and relaxed it. r²SCAN at 500 eV (PAW, Γ point, dipole correction) then relaxed it for up to 12 steps, towards 0.12 eV/Å. Atoms tagged 0 stayed where the potentials put them, and those tagged 2 moved as one body. The undoped stacks' and crystalline oxides' values were calculated beforehand in the DFT code, with the same PAW files. A threshold shift is the vacuum step of a blank, which is the same stack with a layer of HfO₂, less this stack's. In trials with P alone, no chain of bonds joined the silica to the hafnia in 3 of 16 cells. The shift of such a cell is that of two separate faces with the oxide between them, and not of a bonded gate stack.", "check_against_measurements": "This method missed its check: for six elements, differences between mean shifts were 0.32 V off, where 0.25 was allowed and predicting no change gives 0.44. That supports a large change's direction, and not its size. The other quantities are unchecked. No measured shift was compared for Li. No measured shift was compared for P.", "limits": "There is no silicon channel, gate metal or fixed charge, and the layer was put at the interface by hand. The potentials have no explicit long-range electrostatics. PET-MAD's energies favour large dipoles more than r²SCAN's do, so it probably exaggerates differences between layers. The slab's free faces can set its gap. The melt's height is fixed by an assumed volume for each oxide, which the added thickness mostly repeats.", "note": "This is one small glass. Its step scatters from glass to glass by 0.6 to 1.2 V, depending on the layer, so only the mean of many is a prediction. A state's shares are as the DFT code divides it among the atoms, and another division would give other shares.", "zero_of_the_shifts": "The blank only adds HfO₂ to HfO₂, which should shift nothing, yet its vacuum step lies 0.26 ± 0.05 V from that of the stack with no layer, for an unknown cause. So the zero of these shifts is unsure by about that much, and those from the blank were mostly more negative than the measured ones.", "threshold_shift_of_all_cells_V": {"mean": -0.681, "standard_error": 0.123, "cells": 127, "mean_from_the_stack_with_no_layer": -0.417}, "r2SCAN": {"vacuum_step_hafnia_less_silica_eV": -0.534, "slab_gap_eV": 4.024, "highest_filled_state_shares": {"O": 0.95, "Si": 0.0, "Hf": 0.05, "P": 0.0, "Li": 0.0}, "lowest_empty_state_shares": {"O": 0.45, "Si": 0.0, "Hf": 0.54, "P": 0.01, "Li": 0.0}, "threshold_shift_V": -0.24, "largest_force_left_eV_per_angstrom": 0.093, "dopants": {"Li": {"effective_coordination_number": 3.25, "oxygen_bond_angstrom": 1.974, "share_of_its_oxygens_on_Si": 0.33, "share_of_its_oxygens_on_Hf": 0.17}, "P": {"effective_coordination_number": 3.92, "oxygen_bond_angstrom": 1.539, "share_of_its_oxygens_on_Si": 0.09, "share_of_its_oxygens_on_Hf": 0.74}}, "Si_O_Si_bridges": 47, "oxygens_on_one_Si": 3, "O_O_bonds": 0}, "structure_from_the_learned_potentials": {"cell_angstrom": [10.5, 10.5, 30.0], "elements": "O O O O O O Si O O O O Si O Si O O O O O O Si Si O O O Si O O Si Si O O Si O O O Si Si O O O Si O Si O Si O O O O O Si Si Si O O Si Si O Si O Si O Si O O O Si O O O Si O O O Hf O O O Hf Hf Hf O O O Hf Hf O O O O O O O O O O O Hf O O Hf O Hf O Hf O O Hf Hf O O Hf O O Hf Hf Hf O O O O O Hf Hf Hf O O O O O O Hf O O O Hf Hf O O Hf Hf O O P O O O O O O O O P O O O P O Li O O O P Li P O P", "tags": "100011010110110101000100011010111101001101001011100110001101101100100010121122221211212212122221111112212112212121122112222121111212211211122212111111111111111111111111", "positions_angstrom": [[0.73, 3.845, 14.593], [0.661, 9.747, 8.302], [6.392, 0.08, 6.038], [7.056, 6.276, 7.927], [8.996, 1.409, 12.05], [6.524, 4.428, 9.732], [3.548, 4.322, 8.549], [1.294, 0.497, 12.762], [1.014, 5.761, 5.679], [1.819, 9.057, 10.587], [5.769, 7.944, 12.842], [2.032, 4.522, 5.978], [3.652, 6.967, 11.778], [6.425, 9.393, 10.082], [0.21, 8.219, 6.184], [8.541, 2.133, 9.592], [8.786, 9.761, 7.027], [3.527, 5.417, 9.721], [6.623, 9.384, 8.452], [3.448, 2.837, 9.196], [7.683, 5.137, 8.858], [4.392, 8.386, 12.066], [4.848, 4.446, 7.58], [6.923, 8.059, 6.102], [3.56, 4.6, 5.326], [10.282, 6.054, 9.639], [4.796, 4.452, 11.786], [0.083, 6.417, 8.091], [1.572, 10.26, 9.526], [8.781, 2.547, 8.052], [7.273, 8.14, 10.713], [2.263, 4.746, 12.023], [1.89, 9.664, 13.407], [3.445, 9.314, 13.058], [0.452, 0.403, 5.924], [0.577, 2.646, 11.902], [10.4, 6.648, 6.481], [6.131, 1.59, 6.605], [0.534, 4.69, 10.097], [9.985, 9.824, 11.404], [1.228, 3.154, 5.529], [0.812, 4.161, 11.609], [7.602, 1.926, 7.164], [0.953, 1.858, 6.49], [0.091, 7.196, 10.722], [5.069, 4.354, 5.973], [8.711, 5.806, 9.879], [4.911, 9.145, 10.703], [6.984, 2.885, 11.717], [2.431, 1.623, 7.1], [10.278, 2.245, 7.544], [0.135, 1.006, 11.659], [7.827, 1.647, 10.952], [3.51, 1.493, 8.292], [5.62, 2.829, 5.653], [5.017, 1.381, 7.758], [7.107, 7.319, 12.115], [6.342, 4.362, 11.339], [8.871, 6.285, 5.994], [3.556, 5.413, 11.341], [0.807, 1.026, 10.147], [7.275, 6.494, 6.336], [7.001, 5.693, 11.989], [0.481, 8.576, 11.416], [2.263, 4.556, 7.59], [8.531, 4.134, 7.92], [6.898, 0.358, 10.652], [10.399, 9.663, 6.857], [6.222, 5.468, 5.581], [3.064, 0.186, 9.101], [0.981, 8.367, 12.987], [7.186, 9.444, 6.916], [0.772, 1.219, 20.967], [4.188, 10.234, 24.661], [1.896, 8.868, 18.077], [9.682, 7.571, 20.46], [9.425, 2.587, 22.66], [7.684, 7.794, 24.616], [7.69, 10.237, 24.664], [5.936, 3.835, 24.244], [5.783, 2.422, 20.493], [7.687, 1.176, 23.139], [6.496, 6.234, 18.902], [9.449, 1.591, 18.963], [4.186, 2.541, 24.611], [0.575, 10.488, 19.341], [4.191, 6.421, 23.138], [9.438, 0.057, 22.85], [9.209, 9.499, 19.707], [4.185, 4.984, 24.669], [4.181, 8.956, 19.966], [2.431, 2.581, 22.658], [0.691, 4.981, 24.674], [9.432, 7.835, 22.658], [5.94, 0.058, 22.847], [6.613, 4.268, 20.395], [2.816, 3.754, 16.998], [9.628, 0.479, 15.154], [2.349, 2.358, 20.499], [7.725, 7.184, 21.041], [7.417, 7.101, 16.16], [5.94, 9.086, 24.236], [5.933, 2.584, 22.656], [1.305, 4.752, 16.299], [7.686, 4.986, 24.673], [9.83, 3.586, 19.072], [7.699, 3.964, 18.183], [0.681, 2.539, 24.614], [9.434, 3.836, 24.248], [5.877, 7.648, 20.431], [5.939, 5.305, 22.854], [6.75, 8.947, 18.951], [7.687, 6.424, 23.144], [4.263, 6.581, 21.018], [0.956, 8.977, 20.573], [2.441, 9.083, 24.236], [0.691, 6.418, 23.141], [7.845, 0.351, 19.251], [10.053, 5.9, 14.931], [2.447, 7.83, 22.652], [7.68, 2.543, 24.616], [4.194, 7.792, 24.609], [9.439, 5.309, 22.861], [2.557, 7.718, 20.584], [4.187, 1.172, 23.136], [8.848, 7.53, 14.934], [0.76, 6.536, 21.077], [4.808, 9.238, 16.941], [10.347, 4.101, 17.298], [0.696, 7.789, 24.608], [7.586, 9.472, 15.043], [2.439, 5.303, 22.851], [9.438, 9.088, 24.241], [0.468, 0.287, 17.192], [8.825, 5.345, 19.745], [0.689, 10.23, 24.667], [6.647, 8.728, 16.974], [4.16, 10.416, 18.437], [1.118, 3.718, 19.791], [2.436, 0.055, 22.848], [0.686, 1.171, 23.141], [2.437, 3.835, 24.244], [4.076, 3.129, 19.103], [5.94, 7.834, 22.652], [8.067, 0.356, 15.54], [8.646, 3.92, 14.322], [3.948, 1.529, 17.137], [10.134, 8.721, 15.949], [1.567, 9.985, 15.042], [10.206, 4.956, 12.596], [5.842, 0.974, 18.981], [2.355, 6.588, 18.901], [7.381, 1.567, 15.059], [0.283, 10.099, 15.892], [4.153, 1.492, 21.092], [10.459, 7.298, 18.471], [1.561, 6.743, 16.591], [1.421, 7.404, 17.981], [2.441, 0.798, 19.142], [7.044, 3.528, 16.367], [8.373, 7.561, 13.075], [5.308, 3.646, 16.912], [7.451, 1.334, 20.93], [9.957, 4.578, 14.079], [8.014, 2.442, 13.469], [4.106, 3.014, 17.509], [7.856, 0.085, 17.079], [7.348, 5.008, 19.258]]}, "structure_after_r2SCAN": {"cell_angstrom": [10.5, 10.5, 30.0], "elements": "O O O O O O Si O O O O Si O Si O O O O O O Si Si O O O Si O O Si Si O O Si O O O Si Si O O O Si O Si O Si O O O O O Si Si Si O O Si Si O Si O Si O Si O O O Si O O O Si O O O Hf O O O Hf Hf Hf O O O Hf Hf O O O O O O O O O O O Hf O O Hf O Hf O Hf O O Hf Hf O O Hf O O Hf Hf Hf O O O O O Hf Hf Hf O O O O O O Hf O O O Hf Hf O O Hf Hf O O P O O O O O O O O P O O O P O Li O O O P Li P O P", "tags": "100011010110110101000100011010111101001101001011100110001101101100100010121122221211212212122221111112212112212121122112222121111212211211122212111111111111111111111111", "positions_angstrom": [[1.391, 3.977, 14.622], [0.661, 9.747, 8.302], [6.392, 0.08, 6.038], [7.056, 6.276, 7.927], [9.129, 1.445, 12.08], [6.554, 4.421, 9.753], [3.548, 4.322, 8.549], [1.44, 0.469, 12.759], [1.014, 5.761, 5.679], [1.84, 9.033, 10.584], [5.963, 7.938, 12.829], [2.032, 4.522, 5.978], [3.823, 6.939, 11.777], [6.556, 9.382, 10.089], [0.21, 8.219, 6.184], [8.59, 2.137, 9.601], [8.786, 9.761, 7.027], [3.607, 5.422, 9.71], [6.623, 9.384, 8.452], [3.448, 2.837, 9.196], [7.683, 5.137, 8.858], [4.588, 8.343, 12.043], [4.848, 4.446, 7.58], [6.923, 8.059, 6.102], [3.56, 4.6, 5.326], [10.307, 6.053, 9.653], [4.917, 4.44, 11.804], [0.083, 6.417, 8.091], [1.585, 10.235, 9.521], [8.781, 2.547, 8.052], [7.429, 8.134, 10.7], [2.402, 4.724, 11.976], [2.105, 9.654, 13.37], [3.62, 9.285, 12.959], [0.452, 0.403, 5.924], [0.739, 2.62, 11.913], [10.4, 6.648, 6.481], [6.131, 1.59, 6.605], [0.559, 4.695, 10.138], [10.055, 9.819, 11.501], [1.228, 3.154, 5.529], [0.94, 4.143, 11.623], [7.602, 1.926, 7.164], [0.953, 1.858, 6.49], [0.115, 7.189, 10.755], [5.069, 4.354, 5.973], [8.734, 5.804, 9.862], [5.05, 9.112, 10.678], [7.121, 2.901, 11.755], [2.431, 1.623, 7.1], [10.278, 2.245, 7.544], [0.248, 0.991, 11.694], [7.938, 1.652, 10.993], [3.51, 1.493, 8.292], [5.62, 2.829, 5.653], [5.017, 1.381, 7.758], [7.307, 7.313, 12.119], [6.464, 4.361, 11.369], [8.871, 6.285, 5.994], [3.694, 5.398, 11.326], [0.821, 0.992, 10.152], [7.275, 6.494, 6.336], [7.143, 5.685, 12.009], [0.533, 8.56, 11.455], [2.263, 4.556, 7.59], [8.531, 4.134, 7.92], [7.042, 0.335, 10.688], [10.399, 9.663, 6.857], [6.222, 5.468, 5.581], [3.064, 0.186, 9.101], [1.083, 8.379, 13.039], [7.186, 9.444, 6.916], [1.829, 1.051, 21.081], [5.24, 10.097, 24.783], [2.682, 8.784, 18.006], [10.718, 7.441, 20.571], [10.476, 2.45, 22.782], [8.736, 7.657, 24.738], [8.742, 10.1, 24.786], [6.988, 3.698, 24.366], [6.815, 2.293, 20.638], [8.739, 1.039, 23.261], [7.55, 6.131, 19.005], [10.445, 1.498, 19.111], [5.238, 2.404, 24.733], [1.588, 10.35, 19.412], [5.242, 6.284, 23.26], [10.489, -0.08, 22.972], [10.232, 9.373, 19.814], [5.237, 4.847, 24.791], [5.164, 8.827, 20.066], [3.482, 2.444, 22.781], [1.743, 4.844, 24.796], [10.484, 7.698, 22.78], [6.991, -0.079, 22.969], [7.61, 4.136, 20.455], [3.794, 3.625, 17.045], [10.302, 0.532, 15.298], [3.363, 2.228, 20.616], [8.76, 7.071, 21.154], [8.176, 7.098, 16.082], [6.992, 8.949, 24.358], [6.985, 2.447, 22.778], [2.288, 4.615, 16.323], [8.738, 4.849, 24.795], [10.85, 3.48, 19.179], [8.738, 3.88, 18.251], [1.733, 2.402, 24.736], [10.486, 3.699, 24.37], [6.916, 7.522, 20.542], [6.991, 5.168, 22.976], [7.743, 8.851, 19.09], [8.739, 6.287, 23.266], [5.311, 6.443, 21.126], [2.019, 8.824, 20.607], [3.493, 8.946, 24.358], [1.743, 6.281, 23.263], [8.872, 0.238, 19.382], [10.59, 6.001, 14.946], [3.498, 7.693, 22.774], [8.732, 2.406, 24.738], [5.246, 7.655, 24.731], [10.491, 5.172, 22.983], [3.59, 7.536, 20.692], [5.239, 1.035, 23.258], [9.465, 7.64, 14.77], [1.805, 6.399, 21.186], [5.734, 9.173, 17.13], [11.402, 4.004, 17.408], [1.748, 7.652, 24.73], [8.266, 9.537, 15.12], [3.491, 5.166, 22.973], [10.49, 8.95, 24.363], [1.256, 0.228, 17.271], [9.836, 5.194, 19.898], [1.741, 10.093, 24.789], [7.549, 8.653, 17.107], [5.19, 10.381, 18.622], [2.115, 3.579, 19.93], [3.487, -0.082, 22.97], [1.738, 1.034, 23.263], [3.489, 3.698, 24.366], [5.023, 3.018, 19.217], [6.992, 7.696, 22.774], [8.755, 0.394, 15.68], [9.311, 3.845, 14.695], [5.018, 1.454, 17.247], [10.726, 8.712, 16.04], [2.099, 9.969, 15.006], [10.457, 4.897, 12.738], [6.886, 0.908, 19.12], [3.35, 6.561, 18.914], [8.034, 1.602, 15.259], [0.916, 10.067, 15.994], [5.18, 1.337, 21.193], [11.398, 7.107, 18.594], [2.413, 6.586, 16.646], [2.322, 7.3, 18.031], [3.425, 0.702, 19.195], [8.025, 3.541, 16.413], [8.606, 7.538, 13.033], [6.287, 3.645, 17.079], [8.472, 1.188, 21.071], [10.517, 4.613, 14.27], [8.471, 2.537, 13.625], [5.102, 2.941, 17.621], [8.662, 0.048, 17.21], [8.376, 4.886, 19.348]]}, "run_times": ["melt and quench of 2 cells with the learned potential PET-MAD, 64 runs (168 atoms): 2,181 to 4,657 s each on 4 vCPUs (AMD EPYC, Intel Xeon).", "r²SCAN relaxation, 128 runs (168 atoms): 106 to 568 s each on 16 vCPUs (AMD EPYC, Intel Xeon).", "HSE06 single point, 4 runs (168 atoms): 390 to 736 s each on 16 vCPUs (AMD EPYC, Intel Xeon)."]}